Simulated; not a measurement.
{"formula": "MgCr2O4", "space_group": "Cmcm", "property": "the elastic constants, and the bulk, shear and Young's moduli, in HSE06", "method": {"name": "small strains in HSE06, starting from the crystal as relaxed in HSE06", "program": "dft", "run_in": "HSE06", "as_run": ["The DFT code strained the relaxed crystal in HSE06. Its stresses aren't corrected for its coarse k-mesh, since we make no such correction for a magnetic insulator."], "in_general": "The crystal is relaxed in HSE06, with D3 dispersion if its ground state is in HSE06+D3 or has layers, chains or molecules, and strained slightly along each independent direction, in its magnetic order. Each cell's atoms are relaxed on a coarse k-mesh, and r²SCAN's change of stress on a fine one corrects for that, except in magnetic, correlated or nearly gapless insulators. The moduli are Hill's means at 0 K. The DFT code relaxes the crystal and each strained cell's atoms, and gives the stresses. Our own scripts combine them and fit the constants."}, "notes": ["The DFT code strained the relaxed crystal in HSE06. Its stresses aren't corrected for its coarse k-mesh, since we make no such correction for a magnetic insulator."], "values": {"bulk_modulus_in_HSE06_in_GPa": 205, "shear_modulus_in_HSE06_in_GPa": 106, "Young's_modulus_in_HSE06_in_GPa": 270}, "structure": {"cell": {"a": 2.844, "b": 9.474, "c": 9.654}, "sites": [["Mg", "4c", 0, 0.1119, 0.25], ["Cr", "8f", 0, 0.3675, 0.0712], ["O", "4a", 0, 0, 0], ["O", "4c", 0, 0.4614, 0.25], ["O", "8f", 0, 0.2709, 0.6135]], "relaxed_in": "HSE06", "starting_structure": "a calculated one from the Materials Project"}, "notes_on_the_results": {"notes": ["Elastic constants in GPa (atoms relaxed under strains of about 1%, x along a and y in the plane of a and b, averaged over magnetic domains): C₁₁ = 414, C₁₂ = 115, C₁₃ = 73.1, C₂₂ = 386, C₂₃ = 141, C₃₃ = 387, C₄₄ = 137, C₅₅ = 42.9, C₆₆ = 120.", "A polycrystal, by Hill's mean: bulk modulus 205 GPa, shear modulus 106 GPa, Young's modulus 270 GPa, Poisson's ratio 0.28."]}, "run_times": {"this_calculation": ["HSE06 relaxation in a fixed cell for the elastic constants, 9 runs (28 atoms, 24 k-points, spin-polarised): from 38 s (2 steps) to 1.9 min (5 steps) on 16 vCPUs, summing to 9.0 min."]}}